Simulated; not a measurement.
{"formula": "HfAuZn11", "space_group": "C2/m", "property": "plasma frequency and Fermi velocity", "method": {"name": "r²SCAN", "program": "The DFT code and BoltzTraP2 26.3.1", "known_error": "In our tests on 28 metals, its plasma frequencies missed the measured ones by 13% in the median and were mostly too high, most of all in the magnets Fe and FeSn, at 1.7 and 2.6 times the measured."}, "notes": ["BoltzTraP2 interpolated the bands from 2390 irreducible k-points. The sums over the Fermi surface are at 300 K, without spin–orbit coupling. The plasma frequency is Drude's, unscreened. All electrons are taken to have one mean free path λ, which isn't calculated. Correlations that make electrons heavier are left out."], "structure": {"cell": {"a": 5.159, "b": 12.215, "c": 6.666, "beta": 112.82}, "sites": [["Hf", "2a", 0, 0, 0], ["Au", "2d", 0, 0.5, 0.5], ["Zn", "2c", 0, 0, 0.5], ["Zn", "4e", 0.25, 0.25, 0], ["Zn", "8j", 0.1143, 0.3936, 0.2072], ["Zn", "8j", 0.1684, 0.1776, 0.3484]], "relaxed_in": "r²SCAN", "starting_structure": "a calculated one from the Alexandria database"}, "values": {"plasma_frequency_eV": 5.18, "rms_fermi_velocity_1e5_m_per_s": 8.36, "resistivity_times_mean_free_path_1e-16_ohm_m2": 16.6, "lowest_plasma_frequency_eV": 4.38, "highest_plasma_frequency_eV": 6.27, "resistivity_times_mean_free_path_along_best_axis_1e-16_ohm_m2": 11.6, "resistivity_times_mean_free_path_along_worst_axis_1e-16_ohm_m2": 22.8}, "ground_state": {"method": "r²SCAN", "program": "dft", "energy_above_hull_meV_per_atom": 32, "magnetic_order": "none"}, "notes_on_the_results": {"notes": ["The plasma frequency is 6.27 eV at 8° from a, 4.68 at 8° from the normal to the ab plane and 4.38 along b, with a root mean square of 5.18. On their own k-mesh, these sums have 0.22 states per eV and atom at the Fermi level.", "The resistivity times λ is 11.6 × 10⁻¹⁶ Ω m² at 9° from a, 19.7 at 9° from the normal to the ab plane and 22.8 along b, with a harmonic mean of 16.6."]}, "run_times": {"this_property": ["r²SCAN single point with band energies, 8 runs (13 atoms, 240 k-points): from 10 s (bands at 124 k-points) to 2.2 min (bands at 1,195 k-points) on 16 vCPUs, summing to 5.7 min.", "BoltzTraP2, band interpolation and Boltzmann transport, 4 runs (13 atoms): from 8 s (5 bands, 124 irreducible k-points) to 39 s (6 bands, 2,390 irreducible k-points) on 4 vCPUs (AMD EPYC), summing to 72 s.", "Together these used 96 vCPU-minutes."]}}